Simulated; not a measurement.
{"formula": "SrNi2Si3", "space_group": "Cmcm", "property": "relaxed structure and formation energy", "method": {"name": "r²SCAN", "program": "dft", "known_error": "On alloys and other crystals with few anions or none in our tests, it missed measured formation enthalpies by 0.05 eV per atom and volumes by 1.5% on average. Its competing phases and elements may have used any of our builds. Put on one zero, their energies agreed within 0.13 meV per atom in nine of ten, but about one magnetic run in fifty ended in another state."}, "notes": ["A learned potential took the relaxation's first steps, and DFT finished it. No distortion of lower symmetry was looked for, except any that an order of spins or orbitals brings, so the crystal may be unstable against one.", "The hull is built from a list of measured and predicted phases of these elements, in the same method. Most of those were relaxed by a learned potential and then loosely by DFT, which in a few left the potential's cell as it was.", "In our tests the cohesive energies of 22 transition metals missed by 0.4 eV per atom on average, and a compound carries its elements' errors in proportion.", "The states at the Fermi level are averaged over about 0.1 eV.", "A label such as Si1 counts that element's sites, in the structure's order.", "The formation energy is relative to fcc Sr (ferromagnetic in r²SCAN, unlike the real metal; the moments lower that metal by about 8 meV per Sr atom), ferromagnetic fcc Ni and diamond Si.", "Our list of phases has no other structure of this formula, so none was compared."], "values": {"formation_energy_eV_per_atom": -0.494, "energy_above_hull_meV_per_atom": 47, "cohesive_energy_eV_per_atom": 4.68, "band_gap_eV": 0.0, "states_at_fermi_level_per_eV_per_atom": 0.2, "unenhanced_sommerfeld_coefficient_mJ_per_K2_per_mol_of_atoms": 0.47, "density_g_per_cm3": 5.25, "volume_Å3_per_atom": 15.26, "magnetic_order": "none", "dimensions_of_bonding": 3, "is_polar": false, "nearest_neighbours_Å": {"Ni–Si": 2.34, "Sr–Si": 3.16}, "neighbours": {"Sr": "11 Si at 3.16 to 3.39 Å, 2 Sr at 3.33 Å and 8 Ni (4 at 3.45 and 4 at 3.50 Å)", "Ni": "6 Si (2 at 2.34, 2 at 2.35 and 2 at 2.42 Å), 2 Ni at 2.47 Å and 4 Sr (2 at 3.45 and 2 at 3.50 Å)", "Si1": "4 Ni at 2.35 Å, 4 Si (2 at 2.45 and 2 at 2.76 Å) and 3 Sr (2 at 3.18 and 1 at 3.22 Å)", "Si2": "4 Ni (2 at 2.34 and 2 at 2.42 Å), 3 Si (1 at 2.45 and 2 at 2.72 Å) and 4 Sr (1 at 3.16, 2 at 3.21 and 1 at 3.39 Å)"}, "lowest_mixture_of_other_formulas": [{"formula": "SrNiSi2", "space_group": "R-3m", "share_of_atoms": 0.667, "formation_energy_eV_per_atom": -0.574, "structure_is_from": "Alexandria"}, {"formula": "NiSi", "space_group": "Pnma", "share_of_atoms": 0.333, "formation_energy_eV_per_atom": -0.475, "structure_is_from": "the Materials Project"}], "energy_above_that_mixture_meV_per_atom": 47}, "structure": {"cell": {"a": 9.947, "b": 7.438, "c": 4.949}, "sites": [["Sr", "4c", 0, 0.1496, 0.25], ["Ni", "8e", 0.3094, 0, 0], ["Si", "4c", 0, 0.5829, 0.25], ["Si", "8g", 0.1978, 0.7791, 0.25]], "relaxed_in": "r²SCAN", "before_relaxation": {"source": "a calculated one from the Alexandria database", "space_group": "Cmcm", "cell": {"a": 9.99, "b": 7.502, "c": 5.014}, "sites": [["Sr", "4c", 0, 0.1524, 0.25], ["Ni", "8e", 0.308, 0, 0], ["Si", "4c", 0, 0.5816, 0.25], ["Si", "8g", 0.1966, 0.7801, 0.25]]}}, "notes_on_the_results": {"notes": ["No lower state came from starting with parallel spins.", "It has no gap, as the valence and conduction bands overlap, by at least 0.52 eV."]}, "run_times": {"relaxation_and_ground_state": ["The learned potential PET-OMat, first guess at the structure, which DFT may not use (12 atoms): 10 s on 4 vCPUs (AMD EPYC).", "r²SCAN single point, 5 runs (12 atoms): from 7 s (54 k-points, spin-polarised) to 27 s (490 k-points) on 4 vCPUs (AMD EPYC), summing to 75 s.", "r²SCAN relaxation (12 atoms, 200 k-points, 6 steps): 9 s on 16 vCPUs (AMD EPYC).", "r²SCAN single point with band energies, 2 runs (12 atoms, 240 k-points): 12 s (bands at 222 k-points) and 20 s (bands at 697 k-points) on 16 vCPUs (AMD EPYC).", "r²SCAN single point with band energies, 2 runs (12 atoms, 240 k-points): 15 s (bands at 33 k-points) and 16 s (bands at 15 k-points) on 4 vCPUs (AMD EPYC).", "Together these used 19 vCPU-minutes."]}}